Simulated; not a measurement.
{"formula": "C26H38CuN4O8", "space_group": "P1", "property": "band gap and magnetic moments under pressure", "method": {"name": "r²SCAN+rVV10, from cells of slightly less and more volume with the shape and atoms relaxed, at 0 K", "program": "dft", "known_error": "In our tests of r²SCAN on nine mostly stiff crystals without moments, the gap's dE/d ln V was on average 1.0 eV from the measured one and its dE/dP 7 meV per GPa, though a soft crystal's error per GPa can be many times that, and those tests say nothing of a magnet's slopes."}, "notes": ["Its molecules, chains or layers are only weakly bound to one another, so the modulus, and any slope per GPa, is rough.", "The remaining notes are on the crystal's structure and ground state.", "r²SCAN binds monovalent Cu in oxides too weakly against divalent Cu and the metal, by about 0.1 eV for each Cu atom in our test against measurement. So it makes Cu₂O unstable against CuO and Cu, though the real one is stable.", "Without a U, the gap in r²SCAN+rVV10 of a compound with moments on an open d shell can be several times too narrow.", "r²SCAN+rVV10 can choose the wrong magnetic order, or give one to a crystal that really has none."], "caution": "Some of these results are doubtful; see the notes after them.", "values": {"gap_slope_with_pressure_meV_per_GPa": 4.2, "gap_slope_with_log_volume_eV": -0.06, "least_direct_gap_slope_with_log_volume_eV": -0.09, "log_moment_slope_with_log_volume": null, "hydrostatic_bulk_modulus_GPa": 13.2}, "structure": {"cell": {"a": 6.471, "b": 10.142, "c": 10.527, "alpha": 90.88, "beta": 81.61, "gamma": 87.14}, "sites": [["N", "1a", 0.0035, 0.0043, 0.0068], ["N", "1a", 0.0312, 0.1847, 0.8994], ["N", "1a", 0.5195, 0.575, 0.3411], ["N", "1a", 0.5576, 0.6292, 0.5354], ["H", "1a", 0.0734, 0.1725, 0.5178], ["H", "1a", 0.0604, 0.8319, 0.0956], ["H", "1a", 0.0988, 0.0813, 0.6558], ["H", "1a", 0.1319, 0.356, 0.8159], ["H", "1a", 0.0896, 0.9941, 0.2832], ["H", "1a", 0.0701, 0.8677, 0.7324], ["H", "1a", 0.0802, 0.6944, 0.724], ["H", "1a", 0.0913, 0.4872, 0.1029], ["H", "1a", 0.0578, 0.3247, 0.1569], ["H", "1a", 0.1514, 0.7875, 0.5827], ["H", "1a", 0.2573, 0.2178, 0.6173], ["H", "1a", 0.1424, 0.466, 0.3346], ["H", "1a", 0.2588, 0.5767, 0.4917], ["H", "1a", 0.331, 0.9515, 0.9992], ["H", "1a", 0.2935, 0.3653, 0.0602], ["H", "1a", 0.3652, 0.1856, 0.8638], ["H", "1a", 0.2797, 0.2254, 0.3102], ["H", "1a", 0.3833, 0.7901, 0.8162], ["H", "1a", 0.4224, 0.9895, 0.6849], ["H", "1a", 0.433, 0.3236, 0.3954], ["H", "1a", 0.5046, 0.8922, 0.5449], ["H", "1a", 0.4878, 0.9057, 0.1813], ["H", "1a", 0.5189, 0.2807, 0.2314], ["H", "1a", 0.5457, 0.5058, 0.1551], ["H", "1a", 0.5065, 0.0069, 0.3164], ["H", "1a", 0.5648, 0.0705, 0.1621], ["H", "1a", 0.5955, 0.2865, 0.7462], ["H", "1a", 0.6632, 0.6548, 0.7078], ["H", "1a", 0.661, 0.8947, 0.6707], ["H", "1a", 0.6841, 0.2012, 0.6002], ["H", "1a", 0.7105, 0.1225, 0.745], ["H", "1a", 0.7285, 0.1169, 0.9713], ["H", "1a", 0.808, 0.8411, 0.2691], ["H", "1a", 0.8342, 0.5985, 0.2503], ["H", "1a", 0.8853, 0.6661, 0.5003], ["H", "1a", 0.9348, 0.369, 0.6487], ["H", "1a", 0.8557, 0.0456, 0.3842], ["H", "1a", 0.9274, 0.1276, 0.2391], ["Cu", "1a", 0.5684, 0.61, 0.9574], ["C", "1a", 0.1018, 0.1808, 0.6173], ["C", "1a", 0.1592, 0.7814, 0.6858], ["C", "1a", 0.2142, 0.0219, 0.9739], ["C", "1a", 0.231, 0.135, 0.9066], ["C", "1a", 0.1714, 0.4006, 0.1377], ["C", "1a", 0.2679, 0.4306, 0.2583], ["C", "1a", 0.3024, 0.667, 0.1903], ["C", "1a", 0.3851, 0.781, 0.7123], ["C", "1a", 0.4001, 0.5308, 0.7363], ["C", "1a", 0.382, 0.3082, 0.3021], ["C", "1a", 0.4201, 0.5931, 0.4604], ["C", "1a", 0.4196, 0.5416, 0.23], ["C", "1a", 0.5007, 0.8958, 0.6493], ["C", "1a", 0.5117, 0.6499, 0.6743], ["C", "1a", 0.5789, 0.9816, 0.2182], ["C", "1a", 0.7182, 0.2178, 0.6977], ["C", "1a", 0.7269, 0.6012, 0.3387], ["C", "1a", 0.7506, 0.6353, 0.4609], ["C", "1a", 0.7866, 0.8106, 0.0081], ["C", "1a", 0.8177, 0.396, 0.9058], ["C", "1a", 0.8061, 0.9334, 0.2171], ["C", "1a", 0.8954, 0.1034, 0.9604], ["C", "1a", 0.9338, 0.2725, 0.6939], ["C", "1a", 0.9223, 0.8931, 0.0821], ["C", "1a", 0.9279, 0.0311, 0.2842], ["C", "1a", 0.9868, 0.304, 0.8293], ["O", "1a", 0.1776, 0.7267, 0.2742], ["O", "1a", 0.3321, 0.4485, 0.6678], ["O", "1a", 0.3373, 0.6984, 0.0721], ["O", "1a", 0.3789, 0.5286, 0.8585], ["O", "1a", 0.7062, 0.8561, 0.9172], ["O", "1a", 0.7098, 0.3599, 0.0049], ["O", "1a", 0.7623, 0.6953, 0.0533], ["O", "1a", 0.801, 0.5087, 0.8547]], "relaxed_in": "r²SCAN+rVV10", "starting_structure": "a measured one from the Crystallography Open Database"}, "ground_state": {"method": "r²SCAN+rVV10", "program": "dft", "energy_above_hull_meV_per_atom": 153, "band_gap_eV": 1.86, "magnetic_order": "ferromagnetic", "kind_of_order_is_decided_in_this_method": false}, "notes_on_the_results": {"notes": ["With 2% less and more volume (steps of 0.02 in ln V), and the shape and atoms relaxed, in the same magnetic order, the pressure changes by +0.29 and −0.24 GPa, which is a bulk modulus of 13.2 GPa. Each 1% of volume changes a by 0.62%, b by 0.12% and c by 0.22%, and the angles too.", "The r²SCAN+rVV10 gap changes by +1 meV when squeezed and by −1 meV when stretched, so dE/d ln V is −0.06 eV and dE/dP is 4.2 meV per GPa.", "The least direct gap changes by +2 meV when squeezed and by −2 meV when stretched, so its dE/d ln V is −0.09 eV and its dE/dP is 6.5 meV per GPa.", "The moments are too weak for a slope, at 0.015 μB per atom. From the squeezed cell to the stretched one, the integral of the spin density's size is 0.015, 0.015 and 0.015 μB per atom.", "A slope of under 1 eV in the volume is within the method's error, so even its sign is unsure.", "The remaining notes are on the crystal's structure and ground state.", "The crystal's relaxation moved far from the starting structure.", "The magnetic order is undecided, since the lowest states are too close to rank with confidence."]}, "run_times": {"this_property": ["r²SCAN+rVV10 relaxation in a fixed cell, 11 runs (77 atoms, 60 k-points, spin-polarised): from 2.1 min (1 step) to 8.7 min (9 steps) on 16 vCPUs (AMD EPYC), summing to 67 min.", "r²SCAN+rVV10 single point with band energies, 3 runs (77 atoms, 60 k-points, bands at 39 k-points, spin-polarised): 1.9 to 2.3 min each on 16 vCPUs (AMD EPYC), summing to 6.2 min.", "Together these used 20 vCPU-hours."]}}